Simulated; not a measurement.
{"formula": "K2PaNpO6", "space_group": "Fm-3m", "property": "effective masses", "method": {"name": "r²SCAN without spin–orbit coupling or phonons, as the bare bands' conductivity masses, averaged over each edge's carriers at 300 K", "program": "The DFT code and BoltzTraP2 26.3.1", "known_error": "We have no test on magnets or on bands as narrow as its electrons', whose masses depend strongly on the functional, and whose real carriers often hop as small polarons."}, "notes": ["The distance to the next band is the least at one k-point, among the states within 0.1 eV of the edge.", "The masses are averaged over magnetic domains.", "A density-of-states mass is that of one band with both spins which would hold as many carriers.", "The moments are held in their order, which a real crystal may have lost at 300 K. Another order, even of nearly the same energy, can halve or double a heavy mass.", "In reality an actinide's 5f bands are much changed by spin–orbit coupling and by correlation, which are left out, so the figures for any edge that is made of them are only a rough guide.", "The remaining notes are on the crystal's structure and ground state.", "Few compounds of Pa have been made, so a missing competing phase is likelier than usual.", "A partly filled 5f shell has several states in r²SCAN, and a calculation can end in one that is up to 0.1 eV per atom above the lowest, with another gap and another ranking of the magnetic orders.", "The ground state's moments on neptunium are the spins alone, without the orbital moments that spin–orbit coupling brings. The real moments on neptunium, and their order, may be quite different, or they may vanish.", "r²SCAN puts the filled 5f levels of neptunium too high and the empty ones too low, so the real gap may be much wider than r²SCAN's, as it was by 1.5 to 2 eV in our tests of three dioxides.", "With spin–orbit coupling a gap in r²SCAN is usually too narrow, so it needn't be nearer the real one than the gap without.", "r²SCAN can choose the wrong magnetic order, or give one to a crystal that really has none."], "caution": "Some of these results are doubtful; see the notes after them.", "structure": {"cell": {"a": 8.634}, "sites": [["K", "8c", 0.25, 0.25, 0.25], ["Pa", "4a", 0, 0, 0], ["Np", "4b", 0.5, 0.5, 0.5], ["O", "24e", 0.2517, 0, 0]], "relaxed_in": "r²SCAN", "starting_structure": "a calculated one from the Alexandria database"}, "values": {"electron_mass_mₑ": 9.4, "electron_density_of_states_mass_mₑ": 8.6, "effective_density_of_conduction_states_at_300_K_per_cm3": 6.3e+20, "conduction_bottom_at": "L", "distance_to_the_next_conduction_band_of_its_spin_eV": 0.0, "distance_to_the_conduction_bottom_of_the_other_spin_eV": 0.48, "hole_mass_mₑ": 3.0, "hole_density_of_states_mass_mₑ": 1.7, "effective_density_of_valence_states_at_300_K_per_cm3": 5.4e+19, "valence_top_at": "L", "distance_to_the_next_valence_band_of_its_spin_eV": 0.66, "distance_to_the_valence_top_of_the_other_spin_eV": 1.7}, "ground_state": {"method": "r²SCAN", "program": "dft", "energy_above_hull_meV_per_atom": 19, "magnetic_order": "ferromagnetic", "kind_of_order_is_decided_in_this_method": false}, "notes_on_the_results": {"notes": ["Two bands of one spin meet at the conduction bottom, to within 5 meV.", "The gap of these bands, 0.89 eV, is well under HSE06's, 2.79, so their edges may be other states than the real ones, or have other shapes.", "The remaining notes are on the crystal's structure and ground state.", "The magnetic order is undecided, since the lowest states are too close to rank with confidence.", "The gap depends on the order: in r²SCAN and on the same k-points, another state, with opposed spins and no net moment, has a gap that is 0.17 eV wider.", "A distortion to a lower symmetry strains the crystal by up to 0.5%, which is averaged out in the structure that is given."]}, "run_times": {"this_property": ["r²SCAN single point with band energies, 4 runs (10 atoms, 6×6×6 k-mesh, spin-polarised): from 21 s (bands at 44 k-points) to 49 s (bands at 320 k-points) on 16 vCPUs (Intel Xeon), summing to 2.5 min.", "BoltzTraP2, band interpolation and Boltzmann transport (10 atoms, 7 bands, 197 irreducible k-points): 6 s on 4 vCPUs (AMD EPYC).", "Together these used 40 vCPU-minutes."]}}